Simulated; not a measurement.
{"formula": "Bi2MgIrO6", "space_group": "P2_1/c", "property": "magnetic ground state among collinear orders", "method": {"name": "r²SCAN", "program": "The DFT code, and the DFT code for spin–orbit coupling, in r²SCAN's locally collinear form", "known_error": "On oxides and halides that come out as metals without a U in our tests, it told rightly whether a magnet has a net moment or is an antiferromagnet in 25 of 44, and gave moments to 32 of 38 that have no magnetic order. Its competing phases and elements may have used any of our builds. Put on one zero, their energies agreed within 0.13 meV per atom in nine of ten, but about one magnetic run in fifty ended in another state."}, "notes": ["The moments are spins alone, and a site's is that within a sphere whose radius is about 0.4 of its atom's shortest bond. That holds only a third to three quarters of a 4d or 5d ion's spin.", "A label such as O1 counts that element's sites, in the structure's order.", "The values with spin–orbit coupling rest on a further run, with no atom moved and the spins started along c. All the others leave it out.", "Without a U, r²SCAN can turn an insulating oxide or halide with moments into a metal.", "The magnetic orders were compared without spin–orbit coupling, which is strong on Ir, and can change which is lowest.", "r²SCAN can give a metal moments that are too large, or that the real one lacks, and can choose the wrong order."], "caution": "Some of these results are doubtful; see the notes after them.", "values": {"magnetic_order": "ferromagnetic", "kind_of_order_is_decided_in_this_method": false, "net_moment_μB_per_formula_unit": 1.0, "magnetisation_T": 0.093, "site_moments_μB": {"Ir": 0.44, "O1": 0.06, "O3": 0.1}, "spin_polarisation_at_fermi_level_percent": -98, "whole_band_gap_of_the_insulating_spin_eV": 1.92, "with_spin_orbit": {"sizes_of_spin_moments_μB": {"Ir": 0.27}, "net_spin_moment_μB_per_formula_unit": 0.59}, "without_it_on_the_same_k_points": {"sizes_of_spin_moments_μB": {"Ir": 0.45}, "net_spin_moment_μB_per_formula_unit": 1.0}, "list_of_orders": [{"order": "parallel spins", "energy_meV_per_magnetic_atom": 0}, {"order": "spins opposed in half of the Ir–Ir pairs at 5.54 Å, all at 5.57 Å and all at 5.72 Å", "energy_meV_per_magnetic_atom": 1.5}, {"order": "spins opposed in half of the Ir–Ir pairs at 5.54 Å, none at 5.57 Å and all at 5.72 Å", "energy_meV_per_magnetic_atom": 1.6}, {"order": "spins opposed in all of the Ir–Ir pairs at 5.54 Å, all at 5.57 Å and none at 5.72 Å", "energy_meV_per_magnetic_atom": 2.6}]}, "structure": {"cell": {"a": 5.568, "b": 5.721, "c": 9.481, "beta": 124.01}, "sites": [["Bi", "4e", 0.2314, 0.0654, 0.727], ["Mg", "2a", 0, 0, 0], ["Ir", "2d", 0.5, 0, 0.5], ["O", "4e", 0.1637, 0.0331, 0.2572], ["O", "4e", 0.2034, 0.6808, 0.0221], ["O", "4e", 0.3466, 0.2284, 0.0598]], "relaxed_in": "r²SCAN", "starting_structure": "a calculated one from the Alexandria database"}, "ground_state": {"method": "r²SCAN", "program": "The DFT code, and the DFT code for spin–orbit coupling, in r²SCAN's locally collinear form", "energy_above_hull_meV_per_atom": 54}, "notes_on_the_results": {"notes": ["By their coarse meshes of k-points, the list's energies can be several meV off.", "The polarisation is averaged over about 0.1 eV, and is negative since it favours the minority spin.", "The magnetic order is undecided, since the lowest states are too close to rank with confidence. One of them has opposed spins and no net moment, and the values are for another.", "This is the lowest state found from nine collinear starts. The list's distances and energies, per Ir, are from rougher runs with fewer k-points, on the structure relaxed from parallel spins. With the two compared states relaxed and with the full k-points, the best other state lies 1.4 meV per Ir higher. The list leaves out further states, from +3.6 up.", "It is a half-metal, with its gap in the majority spin.", "With the coupling, single spins ended up to 69° from their starting order and axis, so its changes include that.", "With spin–orbit coupling, Ir's spin density can point many ways within each atom, and r²SCAN has no unique form for that. The run with it takes the locally collinear form, which follows the spin's direction at each point. The gap and Ir's spin can depend strongly on that choice, and on the code. The projected form, which is the DFT code's default and takes only the spin along one axis, tends to give narrower gaps, and the multicollinear form wider ones. None is known to be the most accurate.", "The integral of the spin density's size, whatever its direction, is 0.93 μB per formula unit with the coupling and 1.06 without it."]}}